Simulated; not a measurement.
{"formula": "C20H36N6NiS2", "space_group": "P-1", "property": "band gap", "method": {"name": "HSE06, without phonons or spin–orbit coupling, but for the values that name the coupling", "program": "dft", "known_error": ""}, "notes": ["Coordinates of k are in the reciprocal axes of the conventional cell."], "structure": {"cell": {"a": 7.205, "b": 7.875, "c": 10.198, "alpha": 70.18, "beta": 86.53, "gamma": 89.63}, "sites": [["N", "2i", 0.0057, 0.979, 0.1939], ["N", "2i", 0.2235, 0.8705, 0.0011], ["N", "2i", 0.2599, 0.251, 0.2202], ["H", "2i", 0.0187, 0.3573, 0.8178], ["H", "2i", 0.0585, 0.1981, 0.5141], ["H", "2i", 0.0303, 0.6501, 0.8922], ["H", "2i", 0.0712, 0.5249, 0.3452], ["H", "2i", 0.0911, 0.0849, 0.1938], ["H", "2i", 0.1475, 0.3725, 0.6597], ["H", "2i", 0.1447, 0.9438, 0.44], ["H", "2i", 0.1652, 0.7069, 0.5035], ["H", "2i", 0.1782, 0.9532, 0.6603], ["H", "2i", 0.2244, 0.6205, 0.7875], ["H", "2i", 0.232, 0.5443, 0.9721], ["H", "2i", 0.2671, 0.1097, 0.7304], ["H", "2i", 0.3626, 0.9369, 0.2484], ["H", "2i", 0.3615, 0.7003, 0.3154], ["H", "2i", 0.4135, 0.8333, 0.8459], ["H", "2i", 0.3961, 0.2863, 0.8359], ["H", "2i", 0.4167, 0.2425, 0.0177], ["H", "2i", 0.4741, 0.5672, 0.1089], ["Ni", "1a", 0, 0, 0], ["C", "2i", 0.0083, 0.3573, 0.7115], ["C", "2i", 0.0833, 0.8177, 0.4394], ["C", "2i", 0.0903, 0.8123, 0.2907], ["C", "2i", 0.1819, 0.6507, 0.8818], ["C", "2i", 0.1829, 0.9871, 0.7553], ["C", "2i", 0.2638, 0.834, 0.8688], ["C", "2i", 0.2945, 0.8157, 0.2419], ["C", "2i", 0.3357, 0.8068, 0.0997], ["C", "2i", 0.3357, 0.2819, 0.3095], ["C", "2i", 0.4896, 0.29, 0.9149], ["S", "2i", 0.4409, 0.3277, 0.4303]], "relaxed_in": "r²SCAN+rVV10", "starting_structure": "a measured one from the Crystallography Open Database"}, "values": {"band_gap_eV": 3.73, "gap_type": "direct", "valence_top_at": "zone-boundary point k = (0.5, 0, 0.5)", "conduction_bottom_at": "zone-boundary point k = (0.5, 0, 0.5)", "least_direct_gap_eV": 3.73, "band_gap_with_spin_orbit_eV": 3.72}, "ground_state": {"method": "r²SCAN+rVV10", "program": "dft", "energy_above_hull_meV_per_atom": 119, "band_gap_eV": 2.46, "magnetic_order": "none"}, "notes_on_the_results": {"notes": ["The gap with spin–orbit coupling is HSE06's, less the 0.01 eV that the coupling takes from the gap in r²SCAN on this structure."]}, "run_times": {"this_property": ["HSE06 single point with band energies (65 atoms, 24 k-points, bands at 5 k-points): 55 s on 32 vCPUs (Intel Xeon).", "r²SCAN single point, 2 runs (65 atoms): 9 s (24 k-points) and 17 s (72 k-points) on 16 vCPUs (AMD EPYC).", "r²SCAN single point with band energies, 2 runs (65 atoms, 24 k-points): 20 s (bands at 59 k-points) and 25 s (bands at 80 k-points) on 16 vCPUs (AMD EPYC).", "r²SCAN+SOC single point with band energies (65 atoms, 24 k-points, with a search for the band edges over many further k-points): 32 s on 16 vCPUs (AMD EPYC).", "Together these used 57 vCPU-minutes.", "Of these, the runs added for a study of the band edges with spin–orbit coupling (methods run: r²SCAN, r²SCAN+SOC) used 27 vCPU-minutes.", "A calculation may also rest on runs that weren't added for it."]}}